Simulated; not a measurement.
{"formula": "Ge4Se3S", "space_group": "Pmn2_1", "property": "surface energy and band edges", "of": {"face": "(0 1 0)", "termination": "Ge2Se2, with Ge2SeS at 0.33 Å beneath it as cut"}, "method": {"name": "r²SCAN on a slab, with HSE06 for the band edges that are marked so", "program": "dft", "known_error": "In our tests on ten faces, ionisation energies were on average 0.4 eV off in HSE06 and 0.8 in r²SCAN, and up to 1.1 and 1.7 too low (MgO), and seven faces' affinities 0.3 and 0.4 eV off on average, and up to 0.9 and 1.2; the surface energy is untested."}, "notes": ["The cut breaks 6.2 Ge–Se (2.61 Å) bonds per nm², besides 3.1 Ge–Se (3.20 Å) contacts, for the two new faces together.", "The slab is bare and stoichiometric. A learned potential (PET-OMat) chose its cut and starting positions, from which r²SCAN relaxed it, with its middle held. A reconstruction may have been missed."], "caution": "Some of these results are doubtful; see the notes after them.", "structure": {"cell": {"a": 11.241, "b": 5.733, "c": 5.728}, "sites": [["Ge", "2a", 0, 0.2075, 0], ["Ge", "2a", 0, 0.7789, 0.5245], ["Ge", "4b", 0.2488, 0.7232, 0.0049], ["Se", "2a", 0, 0.2253, 0.4562], ["Se", "4b", 0.2499, 0.2704, 0.9542], ["S", "2a", 0, 0.7882, 0.9498]], "relaxed_in": "r²SCAN", "starting_structure": "a calculated one from the Alexandria database", "slab": {"atoms": 48, "thickness_A": 17.2, "surface_cell": {"a": 5.73, "b": 11.24, "gamma": 90.0}}}, "values": {"surface_energy_J_per_m2": 0.17, "ionisation_energy_eV": 4.49, "electron_affinity_eV": 3.52, "ionisation_energy_hse06_eV": 4.59, "electron_affinity_hse06_eV": 3.42, "gap_at_face_eV": 0.97, "tensile_surface_stress_averaged_over_directions_N_per_m": 0.4, "outer_atoms_move_out_from_slab_middle_A": {"Se": -0.17, "Ge": -0.31}}, "ground_state": {"method": "r²SCAN", "program": "dft", "energy_above_hull_meV_per_atom": 94, "magnetic_order": "none"}, "notes_on_the_results": {"notes": ["The surface stress isn't converged with thickness: a thinner slab gives -0.1 N/m.", "The final run, on a finer mesh than the relaxation's, leaves forces of up to 0.10 eV/Å, so the moves are rough.", "Another cut of this face gives 0.22 J/m².", "The remaining notes are on the crystal's structure and ground state.", "At its size, the gap in r²SCAN is typically 20 to 40% too narrow, by our tests, and can be under half the real one."]}, "run_times": {"this_property": ["The learned potential PET-OMat, first guess at the structure, which DFT may not use (16 atoms): 7 s on 4 vCPUs (AMD EPYC).", "The learned potential PET-OMat, screening and relaxations of candidate slabs, 3 runs (at most 128 atoms): from 48 s (1 face) to 5.5 min (12 faces) on 16 vCPUs, summing to 7.1 min.", "r²SCAN single point, 14 runs: from 15 s (16 atoms, 16 k-points, cell with vacuum) to 2.3 min (32 atoms, 16 k-points, cell with vacuum) on 4 vCPUs, summing to 8.6 min.", "r²SCAN single point, 5 runs (8 k-points, cell with vacuum): from 11 s (32 atoms) to 26 s (48 atoms) on 16 vCPUs (AMD EPYC), summing to 98 s.", "r²SCAN relaxation in a fixed cell, 2 runs (9 k-points, cell with vacuum): 48 s (16 atoms, 5 steps) and 90 s (32 atoms, 6 steps) on 4 vCPUs (Intel Xeon).", "r²SCAN relaxation in a fixed cell, 8 runs (6 k-points, cell with vacuum): from 16 s (32 atoms, 7 steps) to 53 s (48 atoms, 7 steps) on 16 vCPUs, summing to 4.3 min.", "r²SCAN single point with band energies, 3 runs: from 8 s (16 atoms, 18 k-points, bands at 1 k-point) to 2.5 min (32 atoms, 16 k-points, bands at 38 k-points, cell with vacuum) on 4 vCPUs (AMD EPYC), summing to 3.0 min.", "r²SCAN single point with band energies, 4 runs (48 atoms, 8 k-points, bands at 18 k-points, cell with vacuum): 52 s to 2.0 min each on 16 vCPUs, summing to 5.8 min.", "HSE06 single point with band energies (16 atoms, 75 k-points, bands at 5 k-points): 55 s on 16 vCPUs (AMD EPYC).", "HSE06 single point, 5 runs (cell with vacuum): from 25 s (16 atoms, 9 k-points) to 1.7 min (32 atoms, 3 k-points) on 16 vCPUs (AMD EPYC), summing to 4.9 min.", "Together these used 7.5 vCPU-hours.", "These runs were for 5 cuts of its faces together."]}}